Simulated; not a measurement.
{"series": "Ions by the loss of Et from MEt2(NH2), in the gas", "what_changes": "the central atom, M", "about": "These values are gathered from the members' own records, and the series may have further members that aren't given here. A pair of members is compared in the methods that have both. The methods disagree on it if two put it in opposite orders, each by more than any stated margin, and it's otherwise too close to tell if one is within that margin. Signs are counted likewise. A percentage is null where the mean size is within the margin. Agreement between methods doesn't show that they're right.", "quantities": [{"quantity": "the threshold at 0 K of dissociative attachment, with the electron on what is lost, in eV", "methods_and_checks": ["A threshold is the least energy that an electron has to bring for the parts at rest, with no barrier or resonance calculated, and a negative one means that the step gives out energy. Single points in PySCF, in a triple-zeta basis with diffuse functions (quadruple zeta for CCSD(T)), on ωB97X-D3(BJ) structures, with a shared spin–orbit shift and, unless the value is vertical, zero-point energy. A member may never have been made. Each ion has the lowest form that any start reached. Other isomers weren't searched for, and may lie lower. Thresholds of attachment aren't checked against measurements."], "members": [{"member": "e⁻ + ScEt2(NH2) → ScEt(NH2) + C2H5⁻", "note": "ScEt2(NH2) has 2 further Sc–C contacts at a bonding distance (2.56 Å) and 2 further Sc–H contacts at a bonding distance (2.25 Å).", "ωB97M-V": 3.13, "PBE0-D3(BJ)": 3.13, "r²SCAN-D4": 3.16, "B2GP-PLYP-D3(BJ)": 3.18, "CCSD(T)": 3.21}, {"member": "e⁻ + YEt2(NH2) → YEt(NH2) + C2H5⁻", "note": "YEt2(NH2) has 2 further Y–C contacts at a bonding distance (2.71 Å) and 2 further Y–H contacts at a bonding distance (2.39 Å).", "ωB97M-V": 3.05, "PBE0-D3(BJ)": 2.98, "r²SCAN-D4": 2.98, "B2GP-PLYP-D3(BJ)": 3.01, "CCSD(T)": 2.99}, {"member": "e⁻ + LaEt2(NH2) → LaEt(NH2) + C2H5⁻", "note": "LaEt2(NH2) has 2 further La–C contacts at a bonding distance (2.91 Å) and 2 further La–H contacts at a bonding distance (2.51 Å). LaEt(NH2) has 1 further La–C contact at a bonding distance (2.91 Å) and 1 further La–H contact at a bonding distance (2.50 Å).", "ωB97M-V": 2.9, "PBE0-D3(BJ)": 2.86, "r²SCAN-D4": 2.81, "B2GP-PLYP-D3(BJ)": 2.9, "CCSD(T)": 2.79}], "agreement": {"margin": 0.05, "all methods": {"on_each_member's_sign": {"agree": 3, "disagree": 0}, "on_each_pair's_order": {"agree": 3, "disagree": 0}}, "PBE0-D3(BJ) against ωB97M-V": {"on_each_member's_sign": {"agree": 3, "disagree": 0}, "on_each_pair's_order": {"agree": 3, "disagree": 0}, "mean_difference": -0.0367, "mean_absolute_difference_as_percent_of_the_mean_size": 1.2, "mean_absolute_difference_in_changes_between_members_as_percent_of_their_mean_size": 30.4}, "r²SCAN-D4 against ωB97M-V": {"on_each_member's_sign": {"agree": 3, "disagree": 0}, "on_each_pair's_order": {"agree": 3, "disagree": 0}, "mean_difference": -0.0433, "mean_absolute_difference_as_percent_of_the_mean_size": 2.1, "mean_absolute_difference_in_changes_between_members_as_percent_of_their_mean_size": 52.2}, "B2GP-PLYP-D3(BJ) against ωB97M-V": {"on_each_member's_sign": {"agree": 3, "disagree": 0}, "on_each_pair's_order": {"agree": 3, "disagree": 0}, "mean_difference": 0.00333, "mean_absolute_difference_as_percent_of_the_mean_size": 1.0, "mean_absolute_difference_in_changes_between_members_as_percent_of_their_mean_size": 39.1}, "CCSD(T) against ωB97M-V": {"on_each_member's_sign": {"agree": 3, "disagree": 0}, "on_each_pair's_order": {"agree": 3, "disagree": 0}, "mean_difference": -0.03, "mean_absolute_difference_as_percent_of_the_mean_size": 2.8, "mean_absolute_difference_in_changes_between_members_as_percent_of_their_mean_size": 82.6}}}, {"quantity": "the threshold at 0 K of dissociative ionisation, in eV", "methods_and_checks": ["A threshold is the least energy that an electron has to bring for the parts at rest, with no barrier or resonance calculated, and a negative one means that the step gives out energy. Single points in PySCF, in a triple-zeta basis with diffuse functions (quadruple zeta for CCSD(T)), on ωB97X-D3(BJ) structures, with a shared spin–orbit shift and, unless the value is vertical, zero-point energy. A member may never have been made. Each ion has the lowest form that any start reached. Other isomers weren't searched for, and may lie lower. The check that follows covers only the members that are marked as within it. On 16 measured thresholds of dissociative ionisation (of halomethanes, three hydrides and three carbonyls), ωB97M-V is off by a mean of 0.25 eV (2.1%), which passes the limit of 3% that was set beforehand, as do its trends."], "members": [{"member": "e⁻ + ScEt2(NH2) → ScEt(NH2)⁺ (rearranged) + C2H5 + 2 e⁻", "note": "ScEt2(NH2) has 2 further Sc–C contacts at a bonding distance (2.56 Å) and 2 further Sc–H contacts at a bonding distance (2.25 Å). ScEt(NH2)⁺ has 1 new Sc–C contact at a bonding distance (2.48 Å) and 1 new Sc–H contact at a bonding distance (2.12 Å). So this value isn't comparable with an intact ion's.", "ωB97M-V": 8.33, "PBE0-D3(BJ)": 8.21, "r²SCAN-D4": 8.09, "B2GP-PLYP-D3(BJ)": 8.36, "CCSD(T)": 8.52}, {"member": "e⁻ + YEt2(NH2) → YEt(NH2)⁺ (rearranged) + C2H5 + 2 e⁻", "note": "YEt2(NH2) has 2 further Y–C contacts at a bonding distance (2.71 Å) and 2 further Y–H contacts at a bonding distance (2.39 Å). YEt(NH2)⁺ has 1 new Y–C contact at a bonding distance (2.63 Å) and 1 new Y–H contact at a bonding distance (2.26 Å). So this value isn't comparable with an intact ion's.", "ωB97M-V": 7.98, "PBE0-D3(BJ)": 7.83, "r²SCAN-D4": 7.71, "B2GP-PLYP-D3(BJ)": 7.95, "CCSD(T)": 8.07}], "agreement": {"margin": 0.05, "all methods": {"on_each_member's_sign": {"agree": 2, "disagree": 0}, "on_each_pair's_order": {"agree": 1, "disagree": 0}}, "PBE0-D3(BJ) against ωB97M-V": {"on_each_member's_sign": {"agree": 2, "disagree": 0}, "on_each_pair's_order": {"agree": 1, "disagree": 0}, "mean_difference": -0.135, "mean_absolute_difference_as_percent_of_the_mean_size": 1.7, "mean_absolute_difference_in_changes_between_members_as_percent_of_their_mean_size": 8.6}, "r²SCAN-D4 against ωB97M-V": {"on_each_member's_sign": {"agree": 2, "disagree": 0}, "on_each_pair's_order": {"agree": 1, "disagree": 0}, "mean_difference": -0.255, "mean_absolute_difference_as_percent_of_the_mean_size": 3.1, "mean_absolute_difference_in_changes_between_members_as_percent_of_their_mean_size": 8.6}, "B2GP-PLYP-D3(BJ) against ωB97M-V": {"on_each_member's_sign": {"agree": 2, "disagree": 0}, "on_each_pair's_order": {"agree": 1, "disagree": 0}, "mean_difference": 0.0, "mean_absolute_difference_as_percent_of_the_mean_size": 0.4, "mean_absolute_difference_in_changes_between_members_as_percent_of_their_mean_size": 17.1}, "CCSD(T) against ωB97M-V": {"on_each_member's_sign": {"agree": 2, "disagree": 0}, "on_each_pair's_order": {"agree": 1, "disagree": 0}, "mean_difference": 0.14, "mean_absolute_difference_as_percent_of_the_mean_size": 1.7, "mean_absolute_difference_in_changes_between_members_as_percent_of_their_mean_size": 28.6}}}, {"quantity": "the threshold at 0 K of dissociative attachment, with the electron on what remains, in eV", "methods_and_checks": ["A threshold is the least energy that an electron has to bring for the parts at rest, with no barrier or resonance calculated, and a negative one means that the step gives out energy. Single points in PySCF, in a triple-zeta basis with diffuse functions (quadruple zeta for CCSD(T)), on ωB97X-D3(BJ) structures, with a shared spin–orbit shift and, unless the value is vertical, zero-point energy. A member may never have been made. Each ion has the lowest form that any start reached. Other isomers weren't searched for, and may lie lower. Thresholds of attachment aren't checked against measurements."], "members": [{"member": "e⁻ + ScEt2(NH2) → ScEt(NH2)⁻ + C2H5", "note": "ScEt2(NH2) has 2 further Sc–C contacts at a bonding distance (2.56 Å) and 2 further Sc–H contacts at a bonding distance (2.25 Å).", "ωB97M-V": 2.19, "PBE0-D3(BJ)": 2.13, "r²SCAN-D4": 2.17, "B2GP-PLYP-D3(BJ)": 2.13, "CCSD(T)": 2.06}, {"member": "e⁻ + YEt2(NH2) → YEt(NH2)⁻ + C2H5", "note": "YEt2(NH2) has 2 further Y–C contacts at a bonding distance (2.71 Å) and 2 further Y–H contacts at a bonding distance (2.39 Å).", "ωB97M-V": 1.98, "PBE0-D3(BJ)": 1.86, "r²SCAN-D4": 1.89, "B2GP-PLYP-D3(BJ)": 1.85, "CCSD(T)": 1.74}], "agreement": {"margin": 0.05, "all methods": {"on_each_member's_sign": {"agree": 2, "disagree": 0}, "on_each_pair's_order": {"agree": 1, "disagree": 0}}, "PBE0-D3(BJ) against ωB97M-V": {"on_each_member's_sign": {"agree": 2, "disagree": 0}, "on_each_pair's_order": {"agree": 1, "disagree": 0}, "mean_difference": -0.09, "mean_absolute_difference_as_percent_of_the_mean_size": 4.3, "mean_absolute_difference_in_changes_between_members_as_percent_of_their_mean_size": 28.6}, "r²SCAN-D4 against ωB97M-V": {"on_each_member's_sign": {"agree": 2, "disagree": 0}, "on_each_pair's_order": {"agree": 1, "disagree": 0}, "mean_difference": -0.055, "mean_absolute_difference_as_percent_of_the_mean_size": 2.6, "mean_absolute_difference_in_changes_between_members_as_percent_of_their_mean_size": 33.3}, "B2GP-PLYP-D3(BJ) against ωB97M-V": {"on_each_member's_sign": {"agree": 2, "disagree": 0}, "on_each_pair's_order": {"agree": 1, "disagree": 0}, "mean_difference": -0.095, "mean_absolute_difference_as_percent_of_the_mean_size": 4.6, "mean_absolute_difference_in_changes_between_members_as_percent_of_their_mean_size": 33.3}, "CCSD(T) against ωB97M-V": {"on_each_member's_sign": {"agree": 2, "disagree": 0}, "on_each_pair's_order": {"agree": 1, "disagree": 0}, "mean_difference": -0.185, "mean_absolute_difference_as_percent_of_the_mean_size": 8.9, "mean_absolute_difference_in_changes_between_members_as_percent_of_their_mean_size": 52.4}}}]}